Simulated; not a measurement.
{"formula": "Sc3ZnN", "space_group": "Pm-3m", "property": "optical response and colour of a metal", "method": {"name": "r²SCAN", "program": "dft", "known_error": "In our tests on 21 metals, its reflectance near 633 nm missed the measured one by 4 percentage points in the median, but by 19 to 28 in copper, TiN and AuAl₂, and in an earlier test by 38 in VN."}, "notes": ["The spectrum is that of independent particles, without local fields or spin–orbit coupling. The free electrons' damping isn't calculated, but taken as 0.1 eV. The transitions between bands are smeared by 0.1 eV, and their lifetimes, which would smooth peaks and dips, are left out.", "A reflectance is a flat surface's at normal incidence, and the colour is that of its mirror reflection in daylight. They and ε are means over polarisations. The film is free-standing and has that mean ε, and the sunlight is AM1.5G. The sphere is far smaller than the wavelength, and a value for a range is a mean over photon energy."], "caution": "Some of these results are doubtful; see the notes after them.", "structure": {"cell": {"a": 4.387}, "sites": [["Sc", "3c", 0, 0.5, 0.5], ["Zn", "1a", 0, 0, 0], ["N", "1b", 0.5, 0.5, 0.5]], "relaxed_in": "r²SCAN", "starting_structure": "a calculated one, made by putting other elements into a structure from the Materials Project or the Crystallography Open Database and relaxing it with the learned potential PET-OMat"}, "values": {"unscreened_plasma_energy_of_free_electrons_eV": null, "lowest_plasmon_eV": null, "interband_onset_eV": null, "reflectance_percent": {"450 nm": 49, "550 nm": 50, "633 nm": 49, "650 nm": 48}, "permittivity_at_633_nm": {"ε1": 13, "ε2": 20}, "interband_ε2": {"0.5 eV": 25, "0.75 eV": 19, "1 eV": 16, "1.25 eV": 16, "1.5 eV": 12, "2 eV": 21, "3 eV": 9.0, "5 eV": 7.7}, "colour_CIELAB": {"L*": 76, "a*": 0, "b*": 1, "C*": 1}, "sunlight_absorbed_by_an_opaque_piece_percent": 54, "daylight_through_a_10_nm_film_percent": 23, "absorption_of_a_small_sphere_in_water_um2_per_um3": {"400 to 700 nm": 16, "700 to 1350 nm": 4.5}, "mean_interband_ε2_from_800_to_2500_nm": 17}, "ground_state": {"method": "r²SCAN", "program": "dft", "energy_above_hull_meV_per_atom": 11, "magnetic_order": "none"}, "notes_on_the_results": {"notes": ["In this method it is a semimetal, whose few free carriers depend on how the Fermi level is smeared. Their plasma energy comes out about 0.5 eV, which is too rough to count as a value, and the plasmon gets none either.", "Up to 8 eV, the mean ε₂ of the transitions between bands has local peaks of 22 at 2.1 eV, 12 at 3.6 eV and 14 at 5.2 eV. It is already over 1 at 0.3 eV, the lowest energy that is looked at, so no onset is given.", "Between 0.5 and 5 eV, a small sphere of it in water absorbs with its most prominent peak at 4.32 eV, where its cross-section for each volume is 53 μm² per μm³ and ε is 0.21 + 6.7i. The sphere's plasmon needs ε₁ near −3.5 and a small ε₂.", "The remaining notes are on the crystal's structure and ground state.", "The crystal lies 11 meV per atom above another structure of this formula, one from OQMD in space group R-3c."]}, "run_times": {"this_property": ["r²SCAN single point with independent-particle optics (5 atoms, 686 k-points, 41 empty bands): 72 s on 4 vCPUs (AMD EPYC)."]}}